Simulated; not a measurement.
{"formula": "SrGaAtO6", "space_group": "P-31c", "property": "electric field gradients and quadrupole couplings", "method": {"name": "r²SCAN", "program": "dft", "known_error": "In our tests on 74 crystals, 83 quadrupole couplings of various elements lay typically 10% from the measured ones, and within 25% four times in five, though small ones can be far off."}, "notes": ["The gradients are for atoms at rest. Vzz is the tensor's principal value of largest size. A coupling is the size of eQVzz/h, for the isotope's tabulated quadrupole moment Q (Stone, IAEA, INDC(NDS)-0833, 2021).", "Spin–orbit coupling is left out, which can move the gradients at and beside At. In our tests it moved some heavy elements' by next to nothing, and Bi's in Bi₂Se₃ by over half.", "We haven't compared a gradient at At with measurement, so the known error doesn't cover it.", "The remaining notes are on the crystal's structure and ground state.", "Nearly all the compounds of At from which the hull is built are copies of like elements' compounds, so a missing competing phase is likelier than usual.", "Spin–orbit coupling, left out unless a result names it, is strong in At. In our r²SCAN tests it raised four astatides' formation energies by 0.2 eV per At atom, lowered KAtF₄'s by as much, and narrowed the astatides' gaps by up to 0.9 eV.", "The gap in r²SCAN is typically 20 to 30% too narrow, by our tests."], "values": {"sites": {"Sr": {"Vzz_1e21_V_per_m2": -4.18, "asymmetry": 0.0, "isotope": "87Sr", "quadrupole_coupling_size_MHz": 30.8, "highest_NQR_line_MHz": 5.14}, "Ga": {"Vzz_1e21_V_per_m2": 1.23, "asymmetry": 0.0, "Vzz_axis": "along c", "isotope": "69Ga", "quadrupole_coupling_size_MHz": 5.08, "highest_NQR_line_MHz": 2.54}, "At": {"Vzz_1e21_V_per_m2": 4.48, "asymmetry": 0.0}, "O": {"Vzz_1e21_V_per_m2": 13.6, "asymmetry": 0.43, "isotope": "17O", "quadrupole_coupling_size_MHz": 8.4, "highest_NQR_line_MHz": 2.44}}}, "structure": {"cell": {"a": 5.259, "c": 10.868}, "sites": [["Sr", "2b", 0, 0, 0], ["Ga", "2c", "1/3", "2/3", 0.25], ["At", "2d", "2/3", "1/3", 0.25], ["O", "12i", 0.001, 0.3776, 0.147]], "relaxed_in": "r²SCAN", "starting_structure": "a guess, made by putting other elements into another crystal's structure, with its cell estimated from like compounds, by learned potentials and a fit to DFT's volumes"}, "ground_state": {"method": "r²SCAN", "program": "dft", "energy_above_hull_meV_per_atom": 64, "magnetic_order": "none"}, "notes_on_the_results": {"notes": ["By Löwdin's projections, Ga's p orbital along the axis of Vzz holds 0.42 electrons, and the two across it 0.44 each on average. These counts move charge from anions to cations, so they compare only between sites with like neighbours, and to about 0.03 electron. In our tests an imbalance of under 0.2 electron followed the gradient poorly."]}, "run_times": {"this_property": ["r²SCAN single point with electric field gradients (18 atoms, 196 k-points): 27 s on 4 vCPUs (Intel Xeon).", "r²SCAN single point (18 atoms, 196 k-points): 40 s on 4 vCPUs (Intel Xeon).", "Together these used 4.5 vCPU-minutes."]}}